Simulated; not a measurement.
{"formula": "C17H17N3O4", "space_group": "P1", "property": "Bader charges", "method": {"name": "r²SCAN+rVV10, with Bader's analysis of the density", "program": "our DFT code", "known_error": "In our tests on over 100 crystals, our DFT code's and VASP's mean charges of an element differed by 0.01 e in the median, and by about 0.3 e at most, in perchlorates, where our DFT code's match a calculation with all the electrons."}, "notes": ["Sites are numbered by element in the order of the structure's list, and are given only where an element's atoms differ by 0.05 e or more.", "A Bader charge is not an oxidation state: in a salt it's usually smaller, and in an alloy it also counts how the atoms share the space.", "Our own script averages the atoms' charges, and gives any maximum of the density on a bond between two like atoms of a non-metal or metalloid to those atoms.", "The remaining notes are on the crystal's structure and ground state.", "In a crystal of molecules, the gap in r²SCAN+rVV10 was typically 35 to 45% narrower than by G₀W₀ in our tests."], "structure": {"cell": {"a": 6.607, "b": 7.234, "c": 8.837, "alpha": 113.17, "beta": 102.7, "gamma": 102.11}, "sites": [["C", "1a", 0, 0, 0], ["C", "1a", -0.0035, 0.6128, 0.21], ["C", "1a", 0.1625, 0.3839, 0.6761], ["C", "1a", 0.1888, 0.2319, 0.3684], ["C", "1a", 0.214, 0.6157, 0.8046], ["C", "1a", 0.2231, 0.0994, 0.0756], ["C", "1a", 0.2229, 0.6624, 0.261], ["C", "1a", 0.2929, 0.3561, 0.553], ["C", "1a", 0.2975, 0.8071, 0.4392], ["C", "1a", 0.322, 0.2191, 0.2591], ["C", "1a", 0.5166, 0.4609, 0.6213], ["C", "1a", 0.5235, 0.9276, 0.5612], ["C", "1a", 0.5499, 0.3304, 0.3353], ["C", "1a", 0.6453, 0.4498, 0.513], ["C", "1a", 0.817, 0.4702, 0.0414], ["C", "1a", 0.8681, 0.0124, 0.1065], ["C", "1a", 0.9599, 0.1222, 0.2855], ["H", "1a", -0.0129, 0.3133, 0.6033], ["H", "1a", 0.102, 0.6298, 0.8791], ["H", "1a", 0.1029, 0.2796, 0.8533], ["H", "1a", 0.1691, 0.1044, 0.6933], ["H", "1a", 0.1992, 0.7101, 0.7348], ["H", "1a", 0.3293, 0.0899, -0.0032], ["H", "1a", 0.3206, 0.6031, 0.1823], ["H", "1a", 0.3673, 0.3256, 0.8602], ["H", "1a", 0.3815, 0.6817, 0.8965], ["H", "1a", 0.596, 0.5548, 0.7617], ["H", "1a", 0.6461, 0.322, 0.2498], ["H", "1a", 0.681, 0.1619, 0.7968], ["H", "1a", 0.6918, 0.9331, 0.0469], ["H", "1a", 0.8194, 0.5398, 0.5706], ["H", "1a", 0.8026, 0.7394, 0.3634], ["H", "1a", 0.8531, 0.1218, 0.3623], ["H", "1a", 0.9242, 0.9124, 0.8588], ["O", "1a", 0.5313, 0.0396, 0.7221], ["O", "1a", 0.6266, 0.4738, 0.0339], ["O", "1a", 0.6861, 0.9275, 0.5155], ["O", "1a", 0.871, 0.3526, 0.9173], ["N", "1a", 0.1284, 0.8436, 0.4942], ["N", "1a", 0.2042, 0.2638, 0.7784], ["N", "1a", 0.9507, 0.7256, 0.3543]], "relaxed_in": "r²SCAN+rVV10", "starting_structure": "a measured one from the Crystallography Open Database"}, "values": {"mean_charges_e": {"C": 0.26, "H": 0.2, "O": -1.26, "N": -0.89}, "charges_of_unlike_sites_e": {"C1": -0.04, "C2": 0.42, "C3": 0.32, "C4": -0.01, "C5": -0.03, "C6": -0.04, "C7": 0.0, "C8": -0.03, "C9": 0.49, "C10": -0.01, "C11": -0.05, "C12": 1.7, "C13": -0.04, "C14": -0.04, "C15": 1.77, "C16": -0.03, "C17": -0.04, "H1": 0.06, "H2": 0.05, "H3": 0.5, "H4": 0.5, "H5": 0.04, "H6": 0.05, "H7": 0.12, "H8": 0.52, "H9": 0.02, "H10": 0.06, "H11": 0.07, "H12": 0.66, "H13": 0.04, "H14": 0.05, "H15": 0.53, "H16": 0.07, "H17": 0.05, "N1": -0.68, "N2": -1.16, "N3": -0.82}, "mean_basin_volumes_Å3": {"C": 9.6, "H": 5.1, "O": 17.0, "N": 12.4}}, "ground_state": {"method": "r²SCAN+rVV10", "program": "our DFT code", "energy_above_hull_meV_per_atom": 166, "magnetic_order": "none"}, "run_times": {"this_property": ["Our DFT code, r²SCAN+rVV10 single point with Bader charges (41 atoms, 120 k-points): 30 s on 16 vCPUs (AMD EPYC)."]}}